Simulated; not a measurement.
{"formula": "CoAuF5", "space_group": "C2/c", "property": "orbital make-up of the electronic states", "method": {"name": "r²SCAN+U (U = 2.3 eV on Co), with Löwdin's projections of the states", "program": "our DFT code", "known_error": "In our tests on eleven compounds of Cr to Ni, VASP's U, which acts on other orbitals than our DFT code's, gave the d states 1 to 9 points more of the valence edge, in one made the lowest empty state another band's, and moved the d states' centre up by up to 0.4 eV and the anion's p down by up to 0.6 in the five where those were compared, while another choice of orbitals often changes a share by 10 to 60% of itself."}, "notes": ["Our DFT code projects the states on free atoms' orbitals, made orthogonal by Löwdin's method, and our own script averages over energy, so counts and shares are approximate.", "A shell's centre is the mean energy of the middle 80% of its filled states, over all its element's atoms, and its marks are the means around their 10% and 90% points. Its count includes its share of the bonds, so a formally empty shell has one too.", "What a shell has below the lowest energy that is counted, as in the 2s bands of N, O and F, is left out, so its count can be short.", "Energies are from the valence-band top, and states are counted down to −12 eV. A shell may have gaps between its marks, so its centre is a mean and needn't be a level. Weight in a distant band can pull a mark far out, and the centre too.", "The U lowers the filled states of the shell that it acts on and raises the empty ones, so these figures depend on its size.", "The shares of the highest filled and the lowest empty state are means over any states that are degenerate with them. Those within 0.3 eV can differ, since a flatter band nearby can outweigh that state.", "The rest of the states lies in shells that aren't named, such as most elements' outer s, or in no orbital, as between the atoms. Most metals' empty p shells aren't projected on, so their neighbours' counts and shares take in part of that weight.", "These states are calculated without spin–orbit coupling, which would split Au 5d.", "The remaining notes are on the crystal's structure and ground state.", "In our tests on five chlorides and bromides, the gap in r²SCAN with a U was up to 1.5 eV too narrow. We have tested no fluoride, whose gap may be several eV too narrow.", "r²SCAN+U can choose the wrong magnetic order, or give one to a crystal that really has none."], "caution": "The crystal's structure or ground state is in some doubt; see the notes after the results.", "structure": {"cell": {"a": 7.234, "b": 7.586, "c": 7.631, "beta": 109.59}, "sites": [["Co", "4a", 0, 0, 0], ["Au", "4b", 0, 0.5, 0], ["F", "4e", 0, 0.0536, 0.25], ["F", "8f", 0.0487, 0.2568, 0.9499], ["F", "8f", 0.2034, 0.4355, 0.3969]], "relaxed_in": "r²SCAN+U (U = 2.3 eV on Co)", "starting_structure": "a guess, made by putting other elements into another crystal's structure, and relaxing or resizing it with learned potentials"}, "values": {"filled_shells": {"Co 3d": {"electrons_per_atom": 7.1, "centre_eV": -2.34, "lower_mark_eV": -5.5, "upper_mark_eV": -0.2}, "Au 5d": {"electrons_per_atom": 8.7, "centre_eV": -3.92, "lower_mark_eV": -7.3, "upper_mark_eV": -1.7}, "F 2p": {"electrons_per_atom": 5.6, "centre_eV": -4.15, "lower_mark_eV": -6.8, "upper_mark_eV": -1.8}}, "shares_within_0.3_eV_of_the_valence_band_top_percent": {"Co 3d": 80, "F 2p": 18, "Au 5d": 1, "the rest": 1}, "shares_within_0.3_eV_of_the_conduction_band_bottom_percent": {"Au 5d": 49, "F 2p": 42, "Co 3d": 4, "the rest": 5}, "shares_of_the_highest_filled_state_percent": {"Co 3d": 79, "F 2p": 20, "Au 5d": 1, "the rest": 1}, "shares_of_the_lowest_empty_state_percent": {"Au 5d": 49, "F 2p": 39, "Co 3d": 5, "the rest": 7}}, "ground_state": {"method": "r²SCAN+U", "program": "our DFT code", "energy_above_hull_meV_per_atom": 17, "magnetic_order": "antiferromagnetic"}, "notes_on_the_results": {"notes": ["The remaining notes are on the crystal's structure and ground state.", "The electrons with a U may settle in several states, and this is the lowest that a search found in this cell."]}, "run_times": {"this_property": ["Our DFT code, r²SCAN+U single point with density of states (14 atoms, 100 k-points, 968-point k-mesh for the density of states, spin-polarised): 78 s on 16 vCPUs (AMD EPYC)."]}}